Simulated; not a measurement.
{"material": "amorphous SiO₂/largely crystalline HfO₂ with an oxide layer of 50% B and 50% V", "family": "dipole layers between amorphous silica and largely crystalline hafnia", "design": {"dopant": "B", "codopant": "V", "share": 50}, "added_cations_1e14_per_cm2": {"B": 3.63, "V": 3.63}, "method": "Learned potentials made this structure. NEP89 quenched the two films, and PET-MAD relaxed them, and then, with every mass set to 25 u, melted the middle of the stack at 5000 K, held it at 3200 K for 4.5 ps, cooled it to 1400 K in 9 ps and then to 100 K, and relaxed it. r²SCAN at 500 eV (PAW, Γ point, dipole correction) then relaxed it for up to 12 steps, towards 0.12 eV/Å. Atoms tagged 0 stayed where the potentials put them, and those tagged 2 moved as one body. The undoped stacks' and crystalline oxides' values were calculated beforehand in the DFT code, with the same PAW files. A threshold shift is the vacuum step of a blank, which is the same stack with a layer of HfO₂, less this stack's.", "check_against_measurements": "This method missed its check: for six elements, differences between mean shifts were 0.32 V off, where 0.25 was allowed and predicting no change gives 0.44. That supports a large change's direction, and not its size. The other quantities are unchecked. No measured shift was compared for B. No measured shift was compared for V.", "limits": "There is no silicon channel, gate metal or fixed charge, and the layer was put at the interface by hand. The potentials have no explicit long-range electrostatics. PET-MAD's energies favour large dipoles more than r²SCAN's do, so it probably exaggerates differences between layers. The slab's free faces can set its gap. The melt's height is fixed by an assumed volume for each oxide, which the added thickness mostly repeats.", "note": "This is one small glass. Its step scatters from glass to glass by 0.6 to 1.2 V, depending on the layer, so only the mean of many is a prediction. A state's shares are as the DFT code divides it among the atoms, and another division would give other shares.", "zero_of_the_shifts": "The blank only adds HfO₂ to HfO₂, which should shift nothing, yet its vacuum step lies 0.26 ± 0.05 V from that of the stack with no layer, for an unknown cause. So the zero of these shifts is unsure by about that much, and those from the blank were mostly more negative than the measured ones. This layer's mean shift is negative from the blank and positive from the stack with no layer, so the calculation doesn't show which way it moves a threshold.", "threshold_shift_of_all_cells_V": {"mean": -0.164, "standard_error": 0.074, "cells": 119, "mean_from_the_stack_with_no_layer": 0.111}, "r2SCAN": {"vacuum_step_hafnia_less_silica_eV": -0.11, "slab_gap_eV": 0.683, "highest_filled_state_shares": {"Si": 0.0, "O": 0.95, "Hf": 0.05, "V": 0.0, "B": 0.0}, "lowest_empty_state_shares": {"Si": 0.01, "O": 0.24, "Hf": 0.0, "V": 0.73, "B": 0.01}, "threshold_shift_V": -1.43, "largest_force_left_eV_per_angstrom": 0.099, "dopants": {"B": {"effective_coordination_number": 2.89, "oxygen_bond_angstrom": 1.359, "share_of_its_oxygens_on_Si": 0.2, "share_of_its_oxygens_on_Hf": 0.3}, "V": {"effective_coordination_number": 3.73, "oxygen_bond_angstrom": 1.704, "share_of_its_oxygens_on_Si": 0.33, "share_of_its_oxygens_on_Hf": 0.27}}, "Si_O_Si_bridges": 44, "oxygens_on_one_Si": 8, "O_O_bonds": 0}, "structure_from_the_learned_potentials": {"cell_angstrom": [10.5, 10.5, 30.0], "elements": "Si O Si O O O O Si Si Si O Si Si O O O O O Si O O O Si Si O O Si O O Si Si O Si O O O O O Si O O Si O O O O O Si Si O O O O Si Si O O O O O O Si Si O O O O Si O Si O O O Hf Hf O Hf Hf O Hf Hf O O O O O O O O O Hf Hf Hf O O O O O O O Hf Hf Hf Hf O O O O Hf O O O Hf O O Hf O O O O O Hf O O O O O Hf O O O O Hf O Hf Hf Hf Hf O O O O O Hf V B O O V V O O O B B O O O O O O O V O O O B O", "tags": "111110010000110110011101010101100001001110000101001011000001110010111011222111211211211111222111121211121212111112122212112122121112111112111221111111111111111111111111", "positions_angstrom": [[6.384, 6.819, 9.886], [10.028, 8.238, 13.534], [1.664, 4.452, 10.9], [3.695, 2.057, 12.746], [7.311, 0.29, 10.241], [4.228, 0.771, 6.269], [3.615, 0.023, 8.623], [0.01, 6.962, 10.394], [8.544, 1.323, 6.384], [1.654, 8.799, 6.889], [7.317, 7.693, 6.366], [6.32, 3.353, 6.421], [7.059, 4.362, 11.559], [7.318, 3.434, 10.232], [10.498, 6.438, 8.81], [6.73, 5.88, 11.145], [0.7, 5.708, 11.146], [3.289, 8.769, 6.72], [4.272, 9.977, 7.238], [9.117, 7.143, 11.229], [3.259, 0.458, 17.354], [7.131, 4.381, 14.993], [1.027, 1.058, 6.1], [5.94, 3.069, 9.428], [3.034, 5.487, 8.286], [5.087, 2.044, 10.387], [7.544, 6.204, 7.008], [0.749, 8.38, 10.719], [8.376, 9.32, 8.249], [5.119, 2.301, 11.986], [8.253, 5.058, 14.052], [3.107, 3.1, 7.395], [0.102, 6.146, 7.23], [7.594, 2.522, 5.836], [7.888, 10.376, 5.969], [6.143, 1.306, 12.815], [9.104, 5.886, 6.701], [1.35, 9.315, 8.43], [0.106, 9.717, 13.919], [9.804, 0.018, 10.118], [1.464, 3.771, 9.415], [2.081, 4.222, 7.93], [1.308, 1.248, 7.706], [0.946, 4.78, 6.923], [2.177, 1.953, 5.322], [8.258, 4.26, 12.613], [8.712, 1.345, 8.029], [6.824, 9.52, 11.145], [7.343, 9.203, 6.969], [6.665, 4.953, 6.428], [9.724, 4.93, 14.667], [1.139, 9.95, 5.842], [5.266, 9.64, 11.626], [3.984, 5.512, 9.583], [8.544, 0.18, 9.153], [5.803, 9.532, 7.361], [6.145, 2.661, 7.899], [0.892, 7.412, 6.58], [7.179, 6.339, 8.587], [5.682, 3.787, 12.24], [3.51, 4.486, 14.036], [0.573, 9.988, 10.964], [2.012, 0.276, 8.817], [4.918, 3.121, 5.584], [3.179, 5.058, 10.912], [10.025, 1.533, 5.74], [1.766, 0.45, 10.386], [8.713, 7.732, 12.71], [5.136, 4.442, 9.321], [3.613, 2.255, 6.095], [4.759, 6.91, 9.726], [6.839, 8.312, 10.117], [2.052, 9.622, 22.829], [9.058, 7.95, 23.96], [0.318, 5.514, 22.351], [8.99, 1.887, 19.712], [9.074, 2.576, 21.757], [6.053, 3.559, 16.447], [9.067, 4.524, 22.857], [4.375, 5.437, 18.581], [5.58, 7.825, 20.31], [7.308, 6.705, 24.087], [2.07, 2.413, 15.042], [7.344, 1.102, 21.545], [5.556, 1.558, 23.534], [1.479, 5.243, 14.793], [7.21, 6.261, 20.408], [2.487, 6.278, 18.41], [3.99, 3.734, 17.256], [5.402, 4.127, 19.766], [3.799, 0.223, 23.366], [7.3, 0.222, 23.378], [5.555, 7.959, 23.953], [0.175, 7.603, 19.291], [3.723, 3.559, 21.427], [1.78, 8.69, 17.361], [7.143, 2.714, 17.804], [3.81, 9.145, 24.67], [0.702, 0.755, 17.38], [9.058, 1.554, 23.55], [0.205, 0.63, 19.46], [2.351, 2.522, 17.342], [3.557, 0.312, 19.594], [3.818, 5.517, 22.35], [1.031, 5.724, 20.459], [2.057, 1.558, 23.532], [9.193, 5.022, 19.11], [2.047, 7.051, 22.153], [6.747, 8.24, 17.108], [3.582, 1.031, 21.508], [9.213, 9.831, 19.404], [8.084, 8.967, 15.746], [2.019, 2.646, 21.823], [5.568, 4.531, 22.847], [1.014, 3.8, 17.673], [0.297, 0.22, 23.377], [5.549, 7.05, 22.147], [3.808, 6.703, 24.09], [5.274, 7.289, 18.414], [0.304, 9.14, 24.678], [5.048, 2.083, 15.282], [7.366, 0.453, 19.509], [7.298, 9.143, 24.678], [0.083, 6.202, 16.509], [2.067, 4.528, 22.848], [0.308, 6.699, 24.096], [7.386, 3.624, 21.16], [7.323, 5.515, 22.349], [0.284, 3.524, 21.391], [7.748, 9.052, 12.422], [8.117, 7.435, 18.18], [5.557, 9.623, 22.818], [7.384, 4.298, 19.119], [7.122, 9.065, 20.449], [0.444, 5.585, 18.404], [8.802, 7.803, 19.936], [5.499, 2.652, 21.478], [2.054, 7.954, 23.958], [5.662, 7.371, 15.66], [3.914, 6.276, 20.45], [0.318, 1.043, 21.504], [9.061, 7.047, 22.152], [9.052, 9.618, 22.832], [2.096, 7.56, 20.035], [1.817, 10.093, 16.651], [8.31, 10.145, 15.222], [3.508, 6.464, 15.322], [7.253, 0.614, 15.244], [4.332, 8.923, 12.94], [2.556, 3.1, 13.598], [2.175, 1.923, 19.376], [6.488, 9.985, 17.968], [1.683, 9.786, 19.812], [4.694, 7.028, 14.857], [0.228, 5.526, 15.383], [3.927, 8.924, 20.195], [5.429, 1.288, 19.806], [2.804, 8.959, 12.579], [1.487, 3.482, 12.222], [1.38, 9.791, 14.932], [7.98, 6.621, 13.63], [9.424, 0.1, 14.601], [5.769, 0.842, 14.465], [0.449, 10.421, 12.506], [4.698, 9.973, 14.38], [4.763, 7.321, 13.477], [2.797, 5.472, 14.756], [6.259, 5.158, 17.583]]}, "structure_after_r2SCAN": {"cell_angstrom": [10.5, 10.5, 30.0], "elements": "Si O Si O O O O Si Si Si O Si Si O O O O O Si O O O Si Si O O Si O O Si Si O Si O O O O O Si O O Si O O O O O Si Si O O O O Si Si O O O O O O Si Si O O O O Si O Si O O O Hf Hf O Hf Hf O Hf Hf O O O O O O O O O Hf Hf Hf O O O O O O O Hf Hf Hf Hf O O O O Hf O O O Hf O O Hf O O O O O Hf O O O O O Hf O O O O Hf O Hf Hf Hf Hf O O O O O Hf V B O O V V O O O B B O O O O O O O V O O O B O", "tags": "111110010000110110011101010101100001001110000101001011000001110010111011222111211211211111222111121211121212111112122212112122121112111112111221111111111111111111111111", "positions_angstrom": [[6.37, 6.852, 9.869], [10.028, 8.319, 13.504], [1.646, 4.478, 10.88], [3.684, 2.125, 12.705], [7.305, 0.325, 10.214], [4.228, 0.771, 6.269], [3.615, 0.023, 8.623], [0.014, 6.995, 10.386], [8.544, 1.323, 6.384], [1.654, 8.799, 6.889], [7.317, 7.693, 6.366], [6.32, 3.353, 6.421], [7.059, 4.41, 11.537], [7.32, 3.474, 10.215], [10.498, 6.438, 8.81], [6.722, 5.926, 11.128], [0.699, 5.742, 11.139], [3.289, 8.769, 6.72], [4.272, 9.977, 7.238], [9.118, 7.205, 11.203], [3.294, 0.627, 17.253], [7.076, 4.489, 14.908], [1.027, 1.058, 6.1], [5.944, 3.093, 9.421], [3.034, 5.487, 8.286], [5.086, 2.073, 10.372], [7.544, 6.204, 7.008], [0.77, 8.404, 10.714], [8.376, 9.32, 8.249], [5.118, 2.356, 11.967], [8.24, 5.132, 14.01], [3.107, 3.1, 7.395], [0.102, 6.146, 7.23], [7.594, 2.522, 5.836], [7.888, 10.376, 5.969], [6.153, 1.381, 12.793], [9.104, 5.886, 6.701], [1.35, 9.315, 8.43], [0.098, 9.801, 13.898], [9.803, 0.003, 10.099], [1.451, 3.779, 9.406], [2.081, 4.222, 7.93], [1.308, 1.248, 7.706], [0.946, 4.78, 6.923], [2.177, 1.953, 5.322], [8.264, 4.324, 12.576], [8.712, 1.345, 8.029], [6.804, 9.564, 11.12], [7.343, 9.203, 6.969], [6.665, 4.953, 6.428], [9.694, 4.984, 14.653], [1.139, 9.95, 5.842], [5.253, 9.737, 11.584], [3.983, 5.522, 9.579], [8.544, 0.18, 9.153], [5.803, 9.532, 7.361], [6.145, 2.661, 7.899], [0.892, 7.412, 6.58], [7.179, 6.339, 8.587], [5.674, 3.845, 12.205], [3.506, 4.548, 13.948], [0.576, 10.011, 10.962], [2.012, 0.276, 8.817], [4.918, 3.121, 5.584], [3.17, 5.064, 10.899], [10.025, 1.533, 5.74], [1.756, 0.479, 10.374], [8.714, 7.806, 12.685], [5.134, 4.46, 9.3], [3.613, 2.255, 6.095], [4.747, 6.928, 9.699], [6.802, 8.352, 10.094], [2.048, 9.768, 22.721], [9.054, 8.097, 23.851], [0.315, 5.66, 22.243], [8.992, 2.009, 19.606], [9.07, 2.721, 21.653], [6.008, 3.71, 16.391], [9.064, 4.671, 22.748], [4.349, 5.605, 18.478], [5.589, 7.978, 20.22], [7.305, 6.852, 23.979], [2.047, 2.476, 14.968], [7.337, 1.258, 21.441], [5.553, 1.705, 23.425], [1.463, 5.252, 14.689], [7.199, 6.413, 20.292], [2.481, 6.457, 18.31], [3.965, 3.88, 17.177], [5.387, 4.312, 19.66], [3.796, 0.369, 23.258], [7.297, 0.369, 23.27], [5.552, 8.105, 23.845], [0.186, 7.772, 19.188], [3.722, 3.712, 21.324], [1.821, 8.867, 17.311], [7.134, 2.91, 17.712], [3.807, 9.291, 24.561], [0.737, 0.912, 17.279], [9.055, 1.701, 23.441], [0.209, 0.759, 19.37], [2.325, 2.669, 17.298], [3.579, 0.466, 19.512], [3.815, 5.664, 22.241], [1.031, 5.872, 20.346], [2.054, 1.705, 23.423], [9.197, 5.186, 18.993], [2.044, 7.198, 22.044], [6.714, 8.346, 17.023], [3.595, 1.192, 21.405], [9.225, 9.964, 19.299], [8.021, 9.02, 15.598], [2.016, 2.799, 21.725], [5.565, 4.677, 22.738], [1.013, 3.969, 17.582], [0.294, 0.367, 23.268], [5.546, 7.197, 22.039], [3.805, 6.85, 23.982], [5.254, 7.455, 18.325], [0.3, 9.287, 24.57], [5.028, 2.205, 15.213], [7.376, 0.593, 19.424], [7.294, 9.29, 24.57], [0.128, 6.357, 16.379], [2.064, 4.675, 22.74], [0.305, 6.846, 23.988], [7.383, 3.781, 21.037], [7.32, 5.661, 22.241], [0.279, 3.672, 21.288], [7.742, 9.112, 12.381], [8.117, 7.58, 18.079], [5.554, 9.77, 22.709], [7.368, 4.506, 19.022], [7.132, 9.216, 20.372], [0.447, 5.766, 18.301], [8.81, 7.957, 19.833], [5.494, 2.806, 21.393], [2.051, 8.1, 23.85], [5.575, 7.548, 15.555], [3.907, 6.442, 20.347], [0.306, 1.191, 21.398], [9.058, 7.194, 22.043], [9.048, 9.764, 22.724], [2.098, 7.726, 19.954], [1.863, 10.249, 16.567], [8.282, 10.223, 15.155], [3.468, 6.512, 15.262], [7.242, 0.712, 15.21], [4.267, 9.067, 12.876], [2.539, 3.163, 13.546], [2.172, 2.071, 19.292], [6.508, 10.1, 17.869], [1.685, 9.94, 19.753], [4.61, 7.149, 14.78], [0.23, 5.601, 15.302], [3.942, 9.089, 20.088], [5.436, 1.44, 19.697], [2.75, 9.171, 12.468], [1.447, 3.499, 12.186], [1.401, 9.885, 14.858], [7.979, 6.692, 13.587], [9.426, 0.185, 14.595], [5.755, 0.944, 14.443], [0.398, 10.499, 12.475], [4.643, 10.105, 14.31], [4.613, 7.447, 13.397], [2.779, 5.519, 14.678], [6.234, 5.343, 17.464]]}, "run_times": ["melt and quench of 2 cells with the learned potential PET-MAD, 64 runs (168 atoms): 3,073 to 8,856 s each on 4 vCPUs (AMD EPYC, Intel Xeon).", "r²SCAN relaxation, 128 runs (168 atoms): 133 to 904 s each on 16 vCPUs (AMD EPYC, Intel Xeon).", "HSE06 single point, 4 runs (168 atoms): 426 to 1,150 s each on 16 vCPUs (AMD EPYC, Intel Xeon)."]}